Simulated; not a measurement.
{"formula": "SrGeSe2", "space_group": "Pmc2_1", "property": "Pockels effect", "method": {"name": "r²SCAN perturbation theory for χ⁽²⁾, the Raman tensors and the Born charges, and r²SCAN+rVV10 finite displacements for the vibrations at Γ, in a clamped cell at 0 K and at low optical frequency", "program": "The DFT code, with our own scripts for combining those by Veithen, Gonze and Ghosez's formula", "known_error": "In our tests on three crystals whose gaps in r²SCAN are under 1.5 eV, CdSe's r was 0.9 times the measured one, GaAs's 1.4 times, and CuCl's had the wrong sign."}, "notes": ["r is in Voigt's notation, with x, y and z along a, b and c. Symmetry gives the entries that aren't listed, and all change sign in the inverted crystal.", "Each largest value is over all polarisations of the light and directions of the field. The field's sense, which isn't given, is the one that makes r positive, and its parts' signs follow that.", "A field E changes the refractive index n by −n³rE/2."], "caution": "The crystal's structure or ground state is in some doubt; see the notes after the results.", "structure": {"cell": {"a": 4.204, "b": 4.282, "c": 11.469}, "sites": [["Sr", "2a", 0, 0.2165, 0], ["Ge", "2b", 0.5, 0.3665, 0.2294], ["Se", "2a", 0, 0.2639, 0.718], ["Se", "2b", 0.5, 0.2851, 0.4377]], "relaxed_in": "r²SCAN+rVV10", "starting_structure": "a calculated one from the Open Quantum Materials Database"}, "values": {"largest_r_pm_per_V": 5.78, "largest_n3r_pm_per_V": 177, "largest_n3r_over_the_permittivity_along_the_field_pm_per_V": 7.62, "of_the_largest_r": {"light_polarised": "at θ = 41° from z and φ = 0° from x", "field": "at θ = 57° from z and φ = 0° from x", "electrons_part_pm_per_V": 3.14, "ions_part_pm_per_V": 2.64, "clamped_permittivity_along_the_field": 32.7, "vibrations_that_give_most": [{"frequency_cm-1": 106, "part_pm_per_V": 2.04, "kinetic_energy": "63% on Ge and 36% on Se"}, {"frequency_cm-1": 134, "part_pm_per_V": -0.58, "kinetic_energy": "71% on Se and 22% on Sr"}, {"frequency_cm-1": 108, "part_pm_per_V": 0.55, "kinetic_energy": "55% on Sr, 31% on Se and 13% on Ge"}]}, "of_the_largest_n3r": {"light_polarised": "at θ = 56° from z and φ = 0° from x", "field": "at θ = 61° from z and φ = 0° from x", "refractive_index": 3.23, "r_pm_per_V": 5.25, "electrons_part_pm_per_V": 3.01, "ions_part_pm_per_V": 2.24, "vibrations_that_give_most": [{"frequency_cm-1": 106, "part_pm_per_V": 1.99, "kinetic_energy": "63% on Ge and 36% on Se"}, {"frequency_cm-1": 134, "part_pm_per_V": -0.55, "kinetic_energy": "71% on Se and 22% on Sr"}]}, "of_the_largest_n3r_over_the_permittivity": {"light_polarised": "at θ = 55° from z and φ = 0° from x", "field": "at θ = 19° from z and φ = 0° from x", "refractive_index": 3.223, "r_pm_per_V": 3.92, "electrons_part_pm_per_V": 2.35, "ions_part_pm_per_V": 1.57, "clamped_permittivity_along_the_field": 17.2, "vibrations_that_give_most": [{"frequency_cm-1": 134, "part_pm_per_V": -1.07, "kinetic_energy": "71% on Se and 22% on Sr"}, {"frequency_cm-1": 108, "part_pm_per_V": 1.03, "kinetic_energy": "55% on Sr, 31% on Se and 13% on Ge"}]}, "r_pm_per_V": {"r51": 4.92, "r33": 4.08, "r13": 1.84, "r42": 0.73, "r23": -0.25}, "electrons_parts_pm_per_V": {"r51": 2.74, "r33": 1.57, "r13": 1.62, "r42": 0.34, "r23": 0.3}, "ions_parts_pm_per_V": {"r51": 2.18, "r33": 2.51, "r13": 0.21, "r42": 0.38, "r23": -0.55}, "refractive_indices_for_light_polarised": {"along a": 3.566, "along b": 2.95, "along c": 2.744}}, "ground_state": {"method": "r²SCAN+rVV10", "program": "dft", "energy_above_hull_meV_per_atom": 42, "magnetic_order": "none"}, "notes_on_the_results": {"notes": ["The electrons' response keeps r²SCAN's own gap, which is about 1.0 eV on its k-mesh, though a mesh can miss the band edges. The cell is clamped, as above its acoustic resonances, so the part that a piezoelectric strain adds is left out.", "The remaining notes are on the crystal's structure and ground state.", "At its size, the gap in r²SCAN+rVV10 is typically 20 to 40% too narrow, by our tests, and can be under half the real one."]}, "run_times": {"this_property": ["r²SCAN DFPT Raman tensors and χ⁽²⁾ with their ground state (8 atoms, 72 k-points, 616-point k-mesh for the density and further k-points of its own for the field's response): 43 min on 16 vCPUs (Intel Xeon).", "r²SCAN+rVV10 finite-difference Γ-point phonons with their ground state (8 atoms, 100 k-points): 82 s on 4 vCPUs (AMD EPYC 9R45).", "r²SCAN DFPT permittivity and Born charges with their ground state (8 atoms, 100 k-points, 864-point k-mesh for the density and further k-points of its own for the field's response): 2.6 min on 4 vCPUs (Intel Xeon 6975P-C).", "Together these used 12 vCPU-hours."]}}